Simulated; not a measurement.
{"formula": "In2Se3", "space_group": "C2/m", "property": "relaxed structure and formation energy", "method": {"name": "r²SCAN+rVV10", "program": "dft"}, "notes": ["A learned potential took the relaxation's first steps, and DFT finished it. No distortion of lower symmetry was looked for, except any that an order of spins or orbitals brings, so the crystal may be unstable against one.", "The hull is built from a list of measured and predicted phases of these elements, in the same method. Most of those were relaxed by a learned potential and then loosely by DFT, which in a few left the potential's cell as it was.", "A label such as In1 counts that element's sites, in the structure's order.", "The formation energy is relative to fcc In and trigonal Se."], "caution": "Some of these results are doubtful; see the notes after them.", "values": {"formation_energy_eV_per_atom": -0.652, "energy_above_hull_meV_per_atom": 22, "cohesive_energy_eV_per_atom": 3.33, "band_gap_eV": 0.66, "gap_is_direct": false, "least_direct_gap_eV": 0.76, "density_g_per_cm3": 5.95, "volume_Å3_per_atom": 26.05, "magnetic_order": "none", "dimensions_of_bonding": 3, "is_polar": false, "nearest_neighbours_Å": {"In–Se": 2.69}, "neighbours": {"In1": "6 Se (4 at 2.72 and 2 at 2.87 Å) [InSe₆ octahedron]", "In2": "6 Se (2 at 2.74 and 4 at 2.78 Å) [InSe₆ octahedron]", "In3": "6 Se (2 at 2.69, 2 at 2.71 and 2 at 2.91 Å) [InSe₆ octahedron, angles 83 to 96°]", "Se1": "4 In (2 at 2.71, 1 at 2.74 and 1 at 2.87 Å)", "Se2": "4 In at 2.69 to 2.91 Å"}, "shortest_distances_of_other_pairs_Å": {"In–In": 3.62}, "lowest_mixture_of_other_formulas": [{"formula": "In11Se16", "space_group": "P-4m2", "share_of_atoms": 0.982, "formation_energy_eV_per_atom": -0.661, "structure_is_by_analogy": true}, {"formula": "Se", "share_of_atoms": 0.018}], "energy_above_that_mixture_meV_per_atom": -3}, "measured": ["Measured on In2Se3 (α): band gap 1.35 eV.", "Measured on In2Se3 (phase not stated): band gap 1.3 eV (indirect, bulk).", "Measured on In2Se3 (phase not stated): cohesive energy 3.05 eV per atom (heats of formation).", "Measured on In2Se3 (hexagonal): density 5.8 g/cm³ (298 K).", "Measured on In2Se3 (P63/mmc): density 5.67 g/cm³.", "Measured on In2Se3 (phase not stated): formation enthalpy -82 kcal/mol (298 K).", "Measured on In2Se3 (R3m): formation enthalpy -275.8 kJ/mol (recommended value from an assessment of experiments).", "Measured on In2Se3 (phase not stated): smallest direct gap 1.42 eV (direct).", "Measured on In2Se3 (R-3m): volume 27.85 Å³/atom (diffraction)."], "structure": {"cell": {"a": 6.817, "b": 11.848, "c": 6.868, "beta": 110.1}, "sites": [["In", "2a", 0, 0, 0], ["In", "2d", 0, 0.5, 0.5], ["In", "4g", 0, 0.347, 0], ["Se", "4i", 0.2486, 0, 0.7366], ["Se", "8j", 0.2447, 0.3376, 0.7663]], "relaxed_in": "r²SCAN+rVV10", "before_relaxation": {"source": "a calculated one from the Alexandria database", "space_group": "C2/m", "cell": {"a": 6.942, "b": 12.091, "c": 7.014, "beta": 110.26}, "sites": [["In", "2a", 0, 0, 0], ["In", "2d", 0, 0.5, 0.5], ["In", "4g", 0, 0.3498, 0], ["Se", "4i", 0.2501, 0, 0.7369], ["Se", "8j", 0.2436, 0.3391, 0.7712]]}}, "notes_on_the_results": {"notes": ["With a gap as narrow as this crystal's, r²SCAN+rVV10 can put the wrong valley lowest, as it does in Ge.", "Through their 6 Se, In1 and In3 each share edges with 8 In, and corners with 2 In (In–Se–In 173 to 178°). Through its 6 Se, In2 shares edges with 6 In, and corners with 6 In (In–Se–In 173 to 178°).", "The crystal lies 22 meV per atom above another structure of this formula, one built by analogy with a form of In₂S₃, in space group I4_1/amd. That structure has a formation energy of −0.674 eV per atom and 27.2 Å³ per atom, and is listed with 40 atoms in its primitive cell. On its own mesh of k-points, that structure's gap is 0.7 eV in r²SCAN+rVV10 (a full calculation, which looks between those k-points, may find it up to 1 eV narrower, or closed).", "Another structure of this formula, a measured one (COD 2106380) in space group P6_1, lies 17 meV per atom below the crystal.", "No moments survive from a start with parallel spins.", "The band gap is indirect, from the zone-boundary point k = (0, 1, 0) to a point near k = (0.36, 0.97, −0.43). The least direct gap lies at a point near k = (0.64, 0.03, −0.53). Here k is in the reciprocal axes of the conventional cell.", "At its size, the gap in r²SCAN+rVV10 is typically 20 to 40% too narrow, by our tests, and can be under half the real one."], "on_the_method": {"known_error": "On compounds with a large volume per atom in our tests, it missed measured formation enthalpies by 0.06 eV per atom and volumes by 1.7% on average. Its competing phases and elements may have used any of our builds. Put on one zero, their energies agreed within 0.13 meV per atom in nine of ten, but about one magnetic run in fifty ended in another state."}}, "run_times": {"relaxation_and_ground_state": ["The learned potential PET-MAD, first guess at the structure, which DFT may not use (10 atoms): 11 s on 4 vCPUs (Intel Xeon).", "r²SCAN+rVV10 single point (10 atoms, 36 k-points, spin-polarised): 13 s on 4 vCPUs (AMD EPYC).", "r²SCAN+rVV10 single point (10 atoms, 180 k-points): 9 s on 16 vCPUs (AMD EPYC).", "r²SCAN+rVV10 relaxation (10 atoms, 80 k-points, 6 steps): 14 s on 16 vCPUs (AMD EPYC).", "r²SCAN+rVV10 single point with band energies, 3 runs (10 atoms, 100 k-points): from 8 s (bands at 34 k-points) to 13 s (bands at 150 k-points) on 16 vCPUs (AMD EPYC), summing to 31 s.", "Together these used 16 vCPU-minutes."]}}